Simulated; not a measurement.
{"formula": "Mn3RhS6", "space_group": "R-3", "property": "electric field gradients and quadrupole couplings", "method": {"name": "r²SCAN", "program": "dft", "known_error": "In our tests on 74 crystals, none a known magnet or with a U, 83 quadrupole couplings lay typically 10% from the measured ones, but small ones can be far off, and in four salts with nearly degenerate d orbitals Fe's Mössbauer splittings were mostly 1.6 to 3 times too large."}, "notes": ["The gradients are for atoms at rest. Vzz is the tensor's principal value of largest size. A coupling is the size of eQVzz/h, for the isotope's tabulated quadrupole moment Q (Stone, IAEA, INDC(NDS)-0833, 2021). A site's number counts its element's sites in the structure's order.", "The remaining notes are on the crystal's structure and ground state.", "Without a U, r²SCAN can turn an insulating sulfide or selenide with moments into a metal, as r²SCAN did GaV₄S₈ in our tests, though most such metals had no gap in HSE06 either.", "r²SCAN can give a metal moments that are too large, or that the real one lacks, and can choose the wrong order."], "caution": "Some of these results are doubtful; see the notes after them.", "structure": {"cell": {"a": 6.02, "c": 16.695}, "sites": [["Mn", "3a", 0, 0, 0], ["Mn", "6c", 0, 0, 0.3256], ["Rh", "3b", 0, 0, 0.5], ["S", "18f", -0.0129, 0.3363, 0.7473]], "relaxed_in": "r²SCAN", "starting_structure": "a calculated one from the Alexandria database"}, "values": {"sites": {"Mn1": {"Vzz_1e21_V_per_m2": 0.57, "asymmetry": 0.89, "Vzz_axis": "at right angles to c", "isotope": "55Mn", "quadrupole_coupling_size_MHz": 4.56, "highest_NQR_line_MHz": 1.23}, "Mn2": {"Vzz_1e21_V_per_m2": 0.71, "asymmetry": 0.29, "Vzz_axis": "at 14° to its shortest bond (to S)", "isotope": "55Mn", "quadrupole_coupling_size_MHz": 5.65, "highest_NQR_line_MHz": 1.67}, "Rh": {"Vzz_1e21_V_per_m2": -1.65, "asymmetry": 0.73}, "S": {"Vzz_1e21_V_per_m2": 6.87, "asymmetry": 0.16, "isotope": "33S", "quadrupole_coupling_size_MHz": 11.5, "highest_NQR_line_MHz": 5.79}}}, "ground_state": {"method": "r²SCAN", "program": "dft", "energy_above_hull_meV_per_atom": 85, "magnetic_order": "antiferromagnetic", "kind_of_order_is_decided_in_this_method": false}, "notes_on_the_results": {"notes": ["By Löwdin's projections, Mn1's d orbitals hold 5.39 electrons, and dxy + dx²−y² − (dxz + dyz)/2 − dz² is +0.01, with z along the axis of Vzz; Mn2's d orbitals hold 5.41 electrons, and dxy + dx²−y² − (dxz + dyz)/2 − dz² is +0.07, with z along the axis of Vzz. These counts move charge from anions to cations, so they compare only between sites with like neighbours, and to about 0.03 electron. A positive imbalance makes Vzz more positive, but uneven p orbitals, which aren't counted, often outweigh it.", "At Rh and S, a coarser mesh of k-points may change the gradient by up to a quarter, or by 0.04 × 10²¹ V/m² where it is small.", "The gradients are those of the magnetic state, whose order, uneven filling of the orbitals or slight distortion can give a site a gradient or an asymmetry that the structure's symmetry forbids. Where it makes a site's atoms differ, the largest is given. Vzz runs from +5.62 to +6.87 at S. An NQR line leaves out the hyperfine field of that order, which would split it.", "Where the asymmetry is near 1, Vzz's sign and axis say little.", "The remaining notes are on the crystal's structure and ground state.", "The magnetic order is undecided, since the lowest states are too close to rank with confidence.", "In its magnetic order, a distortion strains the crystal by up to 1.5%, which is averaged out in the structure that is given."]}, "run_times": {"this_property": ["r²SCAN single point with electric field gradients, 2 runs (20 atoms, spin-polarised): 1.8 min (288 k-points) and 3.8 min (540 k-points) on 16 vCPUs (AMD EPYC).", "r²SCAN single point (20 atoms, 256 k-points, spin-polarised): 2.2 min on 16 vCPUs (AMD EPYC).", "Together these used 2.1 vCPU-hours."]}}